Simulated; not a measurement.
{"formula": "MgTi3Zn6", "space_group": "P2_1/m", "property": "magnetic ground state among collinear orders", "method": {"name": "r²SCAN", "program": "dft", "known_error": "On metals with no moment on V to Ni or in an f shell in our tests, it told rightly whether a magnet has a net moment or is an antiferromagnet in 4 of 7, gave moments to 7 of 18 that have no magnetic order, and made weak magnets' moments several times too large. Its competing phases and elements may have used any of our builds. Put on one zero, their energies agreed within 0.13 meV per atom in nine of ten, but about one magnetic run in fifty ended in another state."}, "notes": ["The moments are spins alone, and a site's is that within a sphere whose radius is about 0.4 of its atom's shortest bond.", "A label such as Ti1 counts that element's sites, in the structure's order.", "r²SCAN can give a metal moments that are too large, or that the real one lacks, and can choose the wrong order."], "caution": "Some of these results are doubtful; see the notes after them.", "values": {"magnetic_order": "antiferromagnetic", "kind_of_order_is_decided_in_this_method": true, "net_moment_μB_per_formula_unit": 0.0, "site_moments_μB": {"Ti1": [0.61, -0.61], "Ti2": [0.86, -0.86], "Ti3": [0.74, -0.74]}, "list_of_orders": [{"order": "the ground state's order (spins opposed in none of the Ti2–Ti2 pairs at 2.85 Å, all of the Ti1–Ti3 pairs at 3.72 Å and all of the Ti1–Ti1 pairs at 4.72 Å)", "energy_meV_per_magnetic_atom": -3.4}, {"order": "spins opposed in none of the Ti2–Ti2 pairs at 2.85 Å, all of the Ti1–Ti3 pairs at 3.72 Å and none of the Ti1–Ti1 pairs at 4.72 Å", "energy_meV_per_magnetic_atom": -1.4}, {"order": "parallel spins", "energy_meV_per_magnetic_atom": 0}, {"order": "spins opposed in all of the Ti2–Ti2 pairs at 2.85 Å, all of the Ti1–Ti3 pairs at 3.72 Å and none of the Ti1–Ti1 pairs at 4.72 Å", "energy_meV_per_magnetic_atom": 8.5}]}, "structure": {"cell": {"a": 8.402, "b": 4.069, "c": 9.025, "beta": 95.01}, "sites": [["Mg", "2e", 0.0527, 0.25, 0.3898], ["Ti", "2e", 0.2525, 0.25, 0.9868], ["Ti", "2e", 0.4463, 0.25, 0.5934], ["Ti", "2e", 0.6502, 0.25, 0.2077], ["Zn", "2e", 0.1482, 0.25, 0.6954], ["Zn", "2e", 0.3465, 0.25, 0.2884], ["Zn", "2e", 0.5571, 0.25, 0.8978], ["Zn", "2e", 0.7531, 0.25, 0.5091], ["Zn", "2e", 0.8534, 0.25, 0.8111], ["Zn", "2e", 0.9519, 0.25, 0.0957]], "relaxed_in": "r²SCAN", "starting_structure": "a calculated one from the Alexandria database"}, "ground_state": {"method": "r²SCAN", "program": "dft", "energy_above_hull_meV_per_atom": 86}, "notes_on_the_results": {"notes": ["By their coarse meshes of k-points, the list's energies can be several meV off.", "Spins are parallel out to 2.88 Å, and opposed in all of the Ti1–Ti3 pairs at 3.74 Å and in none of the Ti2–Ti3 pairs at 4.01 Å.", "This is the lowest state found from 33 collinear starts. The list's distances and energies, per Ti, are from rougher runs with fewer k-points, on the structure relaxed from parallel spins. With the two compared states relaxed and with the full k-points, this state lies 4.3 meV per Ti below parallel spins. The list leaves out further states, from +5.6 up."]}}